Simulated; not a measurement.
{"formula": "FePt", "space_group": "P4/mmm", "property": "the elastic constants, and the bulk, shear and Young's moduli, in a hybrid", "method": {"name": "small strains in a hybrid, starting from the crystal as relaxed in r²SCANh", "program": "dft", "run_in": "r²SCANh", "in_general": "The crystal is strained slightly along each independent direction, in the hybrid that relaxed it and its own magnetic order. Each cell's atoms are relaxed on a coarse k-mesh, and r²SCAN's change of stress on a fine one corrects for that, except in a magnetic or correlated insulator, or where a strain nearly closes r²SCAN's gap. The moduli are Hill's means at 0 K. The DFT code relaxes the crystal and each strained cell's atoms, and gives the stresses. Our own scripts combine them and fit the constants."}, "caution": "Some of these results are doubtful; see the notes after them.", "structure": {"cell": {"a": 2.736, "c": 3.726}, "sites": [["Fe", "1a", 0, 0, 0], ["Pt", "1d", 0.5, 0.5, 0.5]], "relaxed_in": "r²SCANh", "starting_structure": "a measured one from the Crystallography Open Database"}, "values": {"bulk_modulus_in_GPa": null, "shear_modulus_in_GPa": null, "Young's_modulus_in_GPa": null}, "notes_on_the_results": {"notes": ["There are no reliable elastic constants in r²SCANh. A strained cell lies 2.3 meV per atom higher than it would if its stress were linear in the strain, so the stresses give no reliable elastic constants. That can happen where a strain lets an open shell's orbitals or spins settle into another state, or where the crystal is near an instability.", "A linear fit to the stresses all the same gives, in GPa, C₁₁ = 326, C₁₂ = 130, C₁₃ = 172, C₃₃ = 324, C₄₄ = 73.4, C₆₆ = 44.3 (atoms relaxed under strains of about 2%, x along a and y in the plane of a and b). Hill's mean of those gives a bulk modulus of 213 GPa and a shear modulus of 69.4 GPa. These numbers may be far off, and don't count as results."]}, "run_times": {"this_calculation": ["r²SCAN relaxation in a fixed cell for the elastic constants, 5 runs (2 atoms, 19,800 k-points, spin-polarised, 1 step): 27 s to 3.0 min each on 16 vCPUs, summing to 6.3 min.", "r²SCANh relaxation in a fixed cell for the elastic constants, 5 runs (2 atoms, 1,728 k-points, spin-polarised, 1 step): 2.1 to 7.8 min each on 16 vCPUs (AMD EPYC), summing to 21 min.", "r²SCAN single point for the elastic constants, 10 runs (2 atoms, spin-polarised): from 10 s (1,728 k-points) to 62 s (19,800 k-points) on 4 vCPUs (AMD EPYC), summing to 4.2 min.", "r²SCAN single point for the elastic constants, 4 runs (2 atoms, 19,800 k-points, spin-polarised): 19 s to 2.1 min each on 16 vCPUs, summing to 3.9 min.", "r²SCANh single point for the elastic constants, 4 runs (2 atoms, 2,744 k-points, spin-polarised): 3.7 to 12 min each on 16 vCPUs (AMD EPYC), summing to 27 min.", "Together these used 16 vCPU-hours."]}}